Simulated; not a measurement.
{"film": "porous organosilicate glass (SiCOH) with two methyl groups to three Si", "gas": "Xe", "method": "Plane-wave PAW DFT in VASP 6.6.1, at Γ, in fixed periodic cells with one neutral molecule or atom of the gas. The learned potential PET-MAD-S 1.6, with D3, proposed the sites and paths, and chose the optimiser's steps. Any structure here was then relaxed on r²SCAN+rVV10's own forces, with a cutoff of 400 eV and VASP's standard PAW datasets for most non-metals. Those settings also gave the vibrations, and leave multiple bonds such as N₂'s about 1% too long. Energies are single points at those structures, with more accurate datasets and a cutoff of 600 eV, in r²SCAN+rVV10, rev-vdW-DF2, PBE0-D3(BJ) and r²SCAN. The last lacks long-range dispersion, and any of them may prefer another site or path than the first's. Spin is assumed to be absent. Energies have no zero-point or thermal term, unless they say so.", "cells": "The film is modelled by 5 periodic cells, with no surface, which were chosen from 12 for a low energy and a wide gap. Each was built from chosen groups, with no dangling bond, by Wooten, Winer and Weaire's bond switching on our own rough springs, at a chosen 1.12 g/cm³ and around a pore about 1 nm wide, so its chemistry is assumed, and a deposited film has more defects. The learned potential PET-MAD-S 1.6 then relaxed each, with or without a brief anneal, and kept whichever of 50 or more local disturbances lowered it, and r²SCAN+rVV10 relaxed it to zero stress. This case tried 5 of them, with their atoms relaxed again in VASP.", "check_against_measurements": "This case has no verdict of its own. r²SCAN+rVV10's medians, with zero-point energy, were compared with measurements by marks that were set beforehand. For He, Ne, H₂, O₂, Ar and N₂ in plain, melt-quenched amorphous SiO₂ they're 0.07 eV from silica glass's heats of solution on average, and five bind too strongly. That passes the mark of 0.1 eV, but is 64% of their mean size, so it shows little more than that they're small. SiO₂ of ordinary density that was built by bond switching does the same.", "known_errors": "These are in r²SCAN+rVV10, with percentages of the values' mean size. A case's cells scatter by 0.12 eV (33%) on average, as a standard deviation, so a median of five is itself rough. In cells of 22 films, nearly all of light elements, eight k-points, relaxing at the final settings, or single points in a second code (our DFT code) each moved the value by at most 0.006 eV (under 2%) on average, as did eight copies of the cell with one molecule, in the learned potential. A harder search from another seed found a site more than 0.05 eV lower in 1 of 30 cells, by 0.38 eV (57% of that one).", "film_alone": {"atoms_in_a_cell": {"Si": 27, "C": 18, "O": 45, "H": 54}, "density_g_per_cm3": 1.32, "median_gap_at_Γ_eV": {"r²SCAN+rVV10": 6.24, "rev-vdW-DF2": 5.26, "PBE0-D3(BJ)": 7.77, "r²SCAN": 6.38}}, "definitions": "A cell's energy of solution is that of moving one molecule or atom from the vacuum to the lowest site found in that cell, and is negative where it binds. The gas has to stay whole, with no new covalent bond, though it may bind to a metal's ion, and H₂O, NH₃, HF and H₂ to any cation. The potential relaxed it from dozens of starts in each cell, and r²SCAN+rVV10 from the lowest few of those. A real film also has rare sites that cells so small lack, which could hold the first of a gas more tightly. The gas's vibrations are harmonic, with the film held. One whose force constant is negative or under 0.05 eV/Å² is listed as soft, and is raised to that wherever it's used. The film's strain energy is that of its atoms as they stand, with the gas taken away, minus the relaxed film's. Two of the film's atoms count as bonded up to 0.33 Å beyond their covalent radii's sum, but not a metal to a metal, Si or Ge, nor two cations that only share an edge. A bond is listed as broken or made only if their distance also changes by more than 0.5 Å.", "cells_with_a_value": 5, "median_energy_of_solution_eV": {"r²SCAN+rVV10": -0.26, "rev-vdW-DF2": -0.26, "PBE0-D3(BJ)": -0.31, "r²SCAN": -0.06}, "methods_with_dispersion_agree": {"on_the_sign": true, "spread_eV": 0.05, "as_a_percent_of_r²SCAN+rVV10's": 19}, "r²SCAN+rVV10's_median_with_the_gas's_zero-point_energy_eV": -0.26, "by_cell": {"cell 1": {"energy_above_the_free_gas_eV": {"r²SCAN+rVV10": -0.26, "rev-vdW-DF2": -0.26, "PBE0-D3(BJ)": -0.31, "r²SCAN": -0.04}, "r²SCAN+rVV10": {"zero-point_energy_above_the_free_gas's_eV": 0.01, "gas's_wavenumbers_per_cm": [30, 30, 40], "nearest_contacts_Å": "Xe···H 3.18, Xe···H 3.25, Xe···H 3.31, Xe···H 3.35, Xe···H 3.57, Xe···O 3.64", "gas's_Bader_charge": 0.02, "from_its_centre_to_the_untouched_film's_nearest_atom_Å": 2.48, "film's_largest_move_Å": "H 0.85", "film's_strain_energy_eV": 0.03, "film's_bonds_changed": "none", "film's_atoms_within_4_Å_of_that_centre": "H -0.29 -1.02 3.00; H -0.97 0.89 -2.98; H 0.18 3.02 -1.34; H -0.28 -2.86 -1.72; H -1.39 3.24 -0.56; O 2.72 -2.19 -1.01; O 2.81 1.41 1.93; O 3.85 -0.20 0.18; C -0.74 3.61 -1.36; H -1.56 0.07 3.60; C -0.65 -0.47 3.87"}}, "cell 2": {"energy_above_the_free_gas_eV": {"r²SCAN+rVV10": -0.32, "rev-vdW-DF2": -0.32, "PBE0-D3(BJ)": -0.36, "r²SCAN": -0.1}, "r²SCAN+rVV10": {"zero-point_energy_above_the_free_gas's_eV": 0.0, "gas's_wavenumbers_per_cm": [20, 20, 30], "nearest_contacts_Å": "Xe···H 3.38, Xe···H 3.56, Xe···O 3.65, Xe···O 3.72, Xe···O 3.76, Xe···H 3.85", "gas's_Bader_charge": 0.02, "from_its_centre_to_the_untouched_film's_nearest_atom_Å": 3.34, "film's_largest_move_Å": "H 0.05", "film's_strain_energy_eV": 0.0, "film's_bonds_changed": "none", "film's_atoms_within_4_Å_of_that_centre": "H 0.63 0.80 3.22; H 1.68 0.76 -3.05; O 3.48 0.95 -0.54; O -3.19 1.61 -1.03; O -2.14 -2.64 -1.61; H -1.98 -0.11 -3.30; H -1.28 2.80 2.44; O 3.31 -1.46 -1.62"}}, "cell 3": {"energy_above_the_free_gas_eV": {"r²SCAN+rVV10": -0.25, "rev-vdW-DF2": -0.25, "PBE0-D3(BJ)": -0.29, "r²SCAN": -0.07}, "r²SCAN+rVV10": {"zero-point_energy_above_the_free_gas's_eV": 0.0, "gas's_wavenumbers_per_cm": [20, 20, 30], "nearest_contacts_Å": "Xe···H 3.27, Xe···H 3.47, Xe···H 3.49, Xe···H 3.52, Xe···H 3.54, Xe···O 3.87", "gas's_Bader_charge": 0.02, "from_its_centre_to_the_untouched_film's_nearest_atom_Å": 3.23, "film's_largest_move_Å": "H 0.09", "film's_strain_energy_eV": 0.0, "film's_bonds_changed": "none", "film's_atoms_within_4_Å_of_that_centre": "H 0.54 2.07 -2.48; H 0.61 -2.99 1.66; H 2.45 2.26 1.05; H -0.06 -3.33 -1.14; H -2.24 -0.09 -2.74; O 3.75 -0.63 0.71; H -2.48 1.65 -2.49; O 3.54 0.88 -1.45; H 1.47 -3.64 -0.29; H 1.49 -3.09 -1.97"}}, "cell 4": {"energy_above_the_free_gas_eV": {"r²SCAN+rVV10": -0.25, "rev-vdW-DF2": -0.24, "PBE0-D3(BJ)": -0.28, "r²SCAN": -0.04}, "r²SCAN+rVV10": {"zero-point_energy_above_the_free_gas's_eV": 0.01, "gas's_wavenumbers_per_cm": [20, 40, 40], "nearest_contacts_Å": "Xe···H 3.25, Xe···H 3.28, Xe···H 3.41, Xe···H 3.45, Xe···H 3.45, Xe···H 3.47", "gas's_Bader_charge": 0.02, "from_its_centre_to_the_untouched_film's_nearest_atom_Å": 3.01, "film's_largest_move_Å": "H 0.32", "film's_strain_energy_eV": 0.01, "film's_bonds_changed": "none", "film's_atoms_within_4_Å_of_that_centre": "H 2.01 -1.94 1.66; H -3.15 0.92 -0.03; H 2.51 -0.20 -2.30; H 2.74 2.02 -0.56; H 2.08 1.16 2.50; H 1.06 -0.54 -3.26; H 1.38 3.14 -0.71; H -3.34 -0.49 -1.08; O -0.83 -2.14 2.80; H 3.32 -1.72 -0.19; O -0.38 -3.67 0.71; C -3.85 0.14 -0.34; C 2.15 -0.63 -3.24; C 2.46 3.05 -0.81"}}, "cell 5": {"energy_above_the_free_gas_eV": {"r²SCAN+rVV10": -0.3, "rev-vdW-DF2": -0.31, "PBE0-D3(BJ)": -0.34, "r²SCAN": -0.06}, "r²SCAN+rVV10": {"zero-point_energy_above_the_free_gas's_eV": 0.01, "gas's_wavenumbers_per_cm": [20, 30, 40], "nearest_contacts_Å": "Xe···H 3.23, Xe···H 3.24, Xe···H 3.36, Xe···H 3.40, Xe···H 3.50, Xe···H 3.56", "gas's_Bader_charge": 0.02, "from_its_centre_to_the_untouched_film's_nearest_atom_Å": 2.95, "film's_largest_move_Å": "H 0.40", "film's_strain_energy_eV": 0.01, "film's_bonds_changed": "none", "film's_atoms_within_4_Å_of_that_centre": "H -1.60 0.73 -2.71; H -1.69 2.71 -0.54; H 3.09 0.68 1.14; H 0.13 -1.90 2.82; H 2.84 -0.92 1.82; H 1.10 2.11 -2.64; O -0.97 -3.57 0.46; O 1.55 -3.44 -0.33; H -0.37 2.87 2.54; C 3.41 0.01 1.94; O -0.44 -3.35 -2.09; H -2.28 3.09 1.09"}}}, "run_times": ["r²SCAN+rVV10 relaxation and vibrations of the free gas, in VASP (1 atoms): 48 s on 16 vCPUs (AMD EPYC).", "single points in r²SCAN+rVV10, then rev-vdW-DF2, then r²SCAN, then PBE0-D3(BJ), in VASP, 16 runs (1 to 145 atoms): 169 to 4,183 s each on 16 vCPUs (AMD EPYC, Intel Xeon).", "r²SCAN+rVV10 relaxation of the film alone, in VASP, 10 runs (144 atoms): 348 to 1,142 s each on 16 vCPUs (AMD EPYC, Intel Xeon).", "the search for sites and paths with the learned potential PET-MAD-S 1.6, 5 runs (145 atoms): 1,180 to 1,903 s each on 16 vCPUs (AMD EPYC, Intel Xeon).", "r²SCAN+rVV10 relaxation of the gas at a site, in VASP, 20 runs (145 atoms): 207 to 1,072 s each on 16 vCPUs (AMD EPYC, Intel Xeon).", "r²SCAN+rVV10 search for the saddle at a top, in VASP, 41 runs (145 atoms): 664 to 5,936 s each on 16 vCPUs (AMD EPYC, Intel Xeon).", "r²SCAN+rVV10 relaxations from both sides of the highest top, in VASP, 5 runs (145 atoms): 1,121 to 3,980 s each on 16 vCPUs (AMD EPYC).", "single points in r²SCAN+rVV10, in VASP, 10 runs (144 atoms): 442 to 594 s each on 16 vCPUs (AMD EPYC, Intel Xeon).", "r²SCAN+rVV10 vibrations of the gas in the held film, in VASP, 10 runs (145 atoms): 428 to 1,019 s each on 16 vCPUs (AMD EPYC, Intel Xeon)."]}